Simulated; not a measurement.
{"formula": "LaTiOSe2", "space_group": "C2/m", "property": "a calculation that gave no result", "of": {"calculation": "magnetocrystalline anisotropy", "settings": {"functional": "r2SCAN", "self-consistent": false}}, "method": {"name": "magnetocrystalline anisotropy, for the crystal as relaxed in r²SCAN", "program": "dft"}, "notes": ["The remaining notes are on the crystal's structure and ground state.", "r²SCAN can choose the wrong magnetic order, or give one to a crystal that really has none."], "caution": "The crystal's structure or ground state is in some doubt; see the notes after the results.", "structure": {"cell": {"a": 11.734, "b": 3.942, "c": 8.575, "beta": 90.54}, "sites": [["La", "4i", 0.2293, 0, 0.3005], ["Ti", "2a", 0, 0, 0], ["Ti", "2d", 0, 0.5, 0.5], ["O", "4i", 0.3392, 0, 0.5579], ["Se", "4i", 0.0516, 0, 0.7018], ["Se", "4i", 0.3584, 0, 0.9583]], "relaxed_in": "r²SCAN", "starting_structure": "a calculated one, made by putting other elements into a structure from the Materials Project or the Crystallography Open Database and relaxing it with the learned potential PET-OMat"}, "ground_state": {"method": "r²SCAN", "program": "dft", "energy_above_hull_meV_per_atom": 18, "magnetic_order": "antiferromagnetic"}, "notes_on_the_results": {"notes": ["The anisotropy is not settled, since second variation couldn't be solved, and self-consistent runs alone aren't made for an order of so low a symmetry. The finest k-mesh has 60 points, with a smearing of 0.05 eV.", "The remaining notes are on the crystal's structure and ground state.", "Without a U, the gap in r²SCAN of a compound with moments on an open d shell can be several times too narrow."]}, "run_times": {"this_calculation": ["r²SCAN single point with force-theorem magnetic anisotropy, stopped by an error (20 atoms, 60 k-points, spin-polarised): 2.2 min on 16 vCPUs (AMD EPYC).", "r²SCAN single point (20 atoms, 60 k-points, spin-polarised): 79 s on 16 vCPUs (AMD EPYC).", "pymatgen, Ewald sums of magnetic dipoles: 1 s on 4 vCPUs (AMD EPYC).", "Together these used 56 vCPU-minutes."]}}